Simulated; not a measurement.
{"material": "β-Al₀.₇₅Ga₁.₂₅O₃/β-AlGaO₃ on β-Al₀.₇₅Ga₁.₂₅O₃(010)", "family": "junctions of β-Ga₂O₃'s alloys", "design": {"substrate": "beta-Al0.75Ga1.25O3", "face": "010", "first": "beta-Al0.75Ga1.25O3", "second": "beta-AlGaO3"}, "junction": "β-Al₀.₇₅Ga₁.₂₅O₃/β-AlGaO₃ on β-Al₀.₇₅Ga₁.₂₅O₃(010)", "structure": "β-gallia", "substrate": "β-Al₀.₇₅Ga₁.₂₅O₃", "face": "(010)", "method": {"program": "dft", "version": "0.2.0 for most permittivities and relaxations of superlattices", "settings": "PAW at 520 eV. Each layer is relaxed in r²SCAN as a strained bulk crystal. Its band edges are those of a dielectric-dependent hybrid, which is PBE0 with its share of exact exchange set once to the inverse of the layer's electronic permittivity in r²SCAN. r²SCAN adds the shifts from a finer k-mesh and from spin–orbit coupling. The potentials at the atoms of an r²SCAN superlattice line up the two layers, whose middles are held while the interfaces relax, and the barriers are the mean of its two interfaces'."}, "check_against_measurements": {"summary": "The barrier for electrons was compared with 10 measured junctions of β-(Al,Ga)₂O₃ on β-Ga₂O₃ (Bhuiyan et al., 2020, 2021 and 2023; Wakabayashi et al., 2018), each a valence offset from photoemission plus measured gaps, with up to 52% Al, which was rounded to eighths. Its mean error was 0.07 eV in a value and 0.12 eV in a change between two junctions, but nine of the ten come from one laboratory and are uncertain by 0.15 to 0.2 eV, and four are on (100), which isn't offered here since its calculated value depends by up to 0.2 eV on where the alloy's cell is cut. The barrier for holes, on which the type of alignment rests, failed its check, and the face's effect, alloys with In or more Al, other substrates and the gaps are unchecked.", "properties": {"barrier for electrons": {"bar": "met", "least_change_taken_as_resolved": "0.2 eV"}}, "failed": {"barrier for holes": "an error in a change of 0.133 eV, against a bar of 0.06 and 0.125 for predicting no change"}}, "warnings": "An alloy is one small ordered cell, the interfaces are undoped, and the atoms don't vibrate. Whether a layer could be grown, or would relax its strain, separate or take another structure, is untested.", "definitions": "The barrier for electrons is the second layer's conduction edge less the first's, and that for holes is the first's valence edge less the second's. Of the four methods, the last is the result, and the only one that the check against measurements speaks of. The substrate only sets the lattice in the plane. Strain is positive under tension, against a lattice that in an alloy is interpolated linearly between calculated ones.", "barriers_from_the_first_layer_into_the_second_eV": {"r²SCAN": {"electrons": 0.306, "holes": -0.07}, "HSE06": {"electrons": 0.296, "holes": -0.045}, "dielectric-dependent hybrid": {"electrons": 0.334, "holes": 0.029}, "that hybrid with spin–orbit coupling": {"electrons": 0.334, "holes": 0.029}}, "calculated_alignment": "between straddling and staggered, as one barrier is under 0.1 eV", "layers": [{"material": "β-Al₀.₇₅Ga₁.₂₅O₃", "is_an_ordered_model_of_an_alloy": true, "strains_along_the_cell_vectors_in_the_plane_percent": [0.0, 0.0], "principal_strains_in_the_plane_percent": [-0.0, 0.0], "strain_along_the_growth_percent": -0.58, "mean_bonds_A": {"Al–O": 1.932, "Ga–O": 1.984, "Ga–O in tetrahedra": 1.841}, "electronic_permittivity_r2scan": 3.44, "share_of_exact_exchange": 0.29, "orbitals_of_the_edges_r2scan": {"valence": {"O 2p": 0.985, "Ga 3d": 0.005}, "conduction": {"O 2s": 0.309, "O 2p": 0.053, "Al 3s": 0.129, "Ga 4s": 0.496, "Ga 4p": 0.012}}, "gap_eV": {"r²SCAN": 3.689, "HSE06": 4.825, "dielectric-dependent hybrid": 5.972, "that hybrid with spin–orbit coupling": 5.973}, "structure_before_relaxing_A": {"symbols": ["O", "O", "O", "O", "O", "O", "O", "O", "O", "O", "O", "O", "Al", "Al", "Al", "Ga", "Ga", "Ga", "Ga", "Ga"], "cell": [[5.738, 0.0, 0.0], [-2.903396, 11.732079, 0.0], [0.0, 0.0, 2.991]], "positions": [[0.15212, 1.935793, 0.0], [2.728206, 2.02965, 0.0], [0.034582, 5.819111, 0.0], [2.800022, 5.912968, 0.0], [0.106397, 9.70243, 0.0], [2.682484, 9.796286, 0.0], [4.25172, 0.046928, 1.4955], [1.558095, 3.83639, 1.4955], [4.134182, 3.930247, 1.4955], [-1.299578, 7.801833, 1.4955], [1.276508, 7.895689, 1.4955], [-1.417117, 11.685151, 1.4955], [2.949113, 3.988907, 0.0], [-0.114509, 7.743172, 0.0], [1.337189, 1.877133, 1.4955], [1.497415, 9.854947, 1.4955], [4.300404, 1.055887, 0.0], [-1.4658, 10.676192, 0.0], [-0.014102, 4.810153, 1.4955], [2.848706, 6.921927, 1.4955]]}, "structure_after_relaxing_A": {"symbols": ["O", "O", "O", "O", "O", "O", "O", "O", "O", "O", "O", "O", "Al", "Al", "Al", "Ga", "Ga", "Ga", "Ga", "Ga"], "cell": [[5.738, 0.0, 0.0], [-2.903396, 11.732079, 0.0], [0.0, 0.0, 2.973587]], "positions": [[0.208004, 1.953868, 0.0], [2.710891, 2.075685, 0.0], [0.019542, 5.85516, 0.0], [2.798989, 5.834285, 0.0], [0.080509, 9.649936, 0.0], [2.70541, 9.78351, 0.0], [4.257364, 0.053898, 1.486793], [1.571164, 3.815975, 1.486793], [4.086894, 3.926455, 1.486793], [-1.266184, 7.754303, 1.486793], [1.24166, 7.859703, 1.486793], [-1.412066, 11.775427, 1.486793], [2.919724, 3.990357, 0.0], [-0.10968, 7.711602, 0.0], [1.368629, 1.90306, 1.486793], [1.4819, 9.856323, 1.486793], [4.317412, 1.122059, 0.0], [-1.453386, 10.705687, 0.0], [-0.030738, 4.787496, 1.486793], [2.850003, 6.906006, 1.486793]]}}, {"material": "β-AlGaO₃", "is_an_ordered_model_of_an_alloy": true, "strains_along_the_cell_vectors_in_the_plane_percent": [0.42, 0.46], "principal_strains_in_the_plane_percent": [0.41, 0.48], "strain_along_the_growth_percent": -0.97, "mean_bonds_A": {"Al–O": 1.93, "Ga–O in tetrahedra": 1.843}, "electronic_permittivity_r2scan": 3.34, "share_of_exact_exchange": 0.299, "orbitals_of_the_edges_r2scan": {"valence": {"O 2p": 0.981, "Ga 4p": 0.007}, "conduction": {"O 2s": 0.307, "O 2p": 0.059, "Al 3s": 0.195, "Ga 4s": 0.426, "Ga 4p": 0.011}}, "gap_eV": {"r²SCAN": 3.926, "HSE06": 5.076, "dielectric-dependent hybrid": 6.336, "that hybrid with spin–orbit coupling": 6.336}, "structure_before_relaxing_A": {"symbols": ["O", "O", "O", "O", "O", "O", "O", "O", "O", "O", "O", "O", "Al", "Al", "Al", "Al", "Ga", "Ga", "Ga", "Ga"], "cell": [[5.738, 0.0, 0.0], [-2.903396, 11.732079, 0.0], [0.0, 0.0, 2.96609]], "positions": [[0.15212, 1.935793, 0.0], [2.728206, 2.02965, 0.0], [0.034582, 5.819111, 0.0], [2.800022, 5.912968, 0.0], [0.106397, 9.70243, 0.0], [2.682484, 9.796286, 0.0], [4.25172, 0.046928, 1.483045], [1.558095, 3.83639, 1.483045], [4.134182, 3.930247, 1.483045], [-1.299578, 7.801833, 1.483045], [1.276508, 7.895689, 1.483045], [-1.417117, 11.685151, 1.483045], [2.949113, 3.988907, 0.0], [-0.114509, 7.743172, 0.0], [1.337189, 1.877133, 1.483045], [1.497415, 9.854947, 1.483045], [4.300404, 1.055887, 0.0], [-1.4658, 10.676192, 0.0], [-0.014102, 4.810153, 1.483045], [2.848706, 6.921927, 1.483045]]}, "structure_after_relaxing_A": {"symbols": ["O", "O", "O", "O", "O", "O", "O", "O", "O", "O", "O", "O", "Al", "Al", "Al", "Al", "Ga", "Ga", "Ga", "Ga"], "cell": [[5.738, 0.0, 0.0], [-2.903396, 11.732079, 0.0], [0.0, 0.0, 2.945059]], "positions": [[0.19355, 1.927363, 0.0], [2.715837, 2.057651, -0.0], [0.034072, 5.883899, -0.0], [2.800532, 5.848181, 0.0], [0.118767, 9.674428, 0.0], [2.641053, 9.804716, -0.0], [4.25223, -0.017859, 1.472529], [1.570465, 3.808388, 1.472529], [4.092751, 3.938677, 1.472529], [-1.258148, 7.793403, 1.472529], [1.264139, 7.923691, 1.472529], [-1.417626, 11.749938, 1.472529], [2.921299, 3.988523, -0.0], [-0.086695, 7.743556, -0.0], [1.365003, 1.877516, 1.472529], [1.469601, 9.854563, 1.472529], [4.309933, 1.069809, 0.0], [-1.475329, 10.66227, -0.0], [-0.023631, 4.79623, 1.472529], [2.858235, 6.935849, 1.472529]]}}], "superlattice": {"thicknesses_A": {"β-Al₀.₇₅Ga₁.₂₅O₃": 10.4, "β-AlGaO₃": 10.3}, "atoms_held": [2, 5, 9, 12, 16, 19, 22, 25, 29, 32, 36, 39, 44, 47, 50, 53, 58, 61, 64, 67, 71, 74, 78, 81, 85, 88, 93, 96, 100, 103, 107, 110, 113, 116, 121, 124, 127, 130, 135, 138], "structure_before_relaxing_A": {"symbols": ["O", "O", "O", "O", "O", "O", "O", "O", "O", "O", "O", "O", "O", "O", "O", "O", "O", "O", "O", "O", "O", "O", "O", "O", "O", "O", "O", "O", "O", "O", "O", "O", "O", "O", "O", "O", "O", "O", "O", "O", "O", "O", "Al", "Al", "Al", "Al", "Al", "Al", "Al", "Al", "Al", "Al", "Ga", "Ga", "Ga", "Ga", "Ga", "Ga", "Ga", "Ga", "Ga", "Ga", "Ga", "Ga", "Ga", "Ga", "Ga", "Ga", "Ga", "Ga", "O", "O", "O", "O", "O", "O", "O", "O", "O", "O", "O", "O", "O", "O", "O", "O", "O", "O", "O", "O", "O", "O", "O", "O", "O", "O", "O", "O", "O", "O", "O", "O", "O", "O", "O", "O", "O", "O", "O", "O", "O", "O", "Al", "Al", "Al", "Al", "Al", "Al", "Al", "Al", "Al", "Al", "Al", "Al", "Al", "Al", "Ga", "Ga", "Ga", "Ga", "Ga", "Ga", "Ga", "Ga", "Ga", "Ga", "Ga", "Ga", "Ga", "Ga"], "cell": [[5.738, 0.0, 0.0], [-2.903396, 11.732079, 0.0], [0.0, 0.0, 20.715261]], "positions": [[0.208004, 1.953868, 0.0], [0.208004, 1.953868, 2.973587], [0.208004, 1.953868, 5.947174], [0.208004, 1.953868, 8.920761], [2.710891, 2.075685, 2.973587], [2.710891, 2.075685, 5.947174], [2.710891, 2.075685, 8.920761], [0.019542, 5.85516, 0.0], [0.019542, 5.85516, 2.973587], [0.019542, 5.85516, 5.947174], [0.019542, 5.85516, 8.920761], [2.798989, 5.834285, 2.973587], [2.798989, 5.834285, 5.947174], [2.798989, 5.834285, 8.920761], [0.080509, 9.649936, 0.0], [0.080509, 9.649936, 2.973587], [0.080509, 9.649936, 5.947174], [0.080509, 9.649936, 8.920761], [2.70541, 9.78351, 2.973587], [2.70541, 9.78351, 5.947174], [2.70541, 9.78351, 8.920761], [4.257364, 0.053898, 1.486793], [4.257364, 0.053898, 4.46038], [4.257364, 0.053898, 7.433967], [1.571164, 3.815975, 1.486793], [1.571164, 3.815975, 4.46038], [1.571164, 3.815975, 7.433967], [1.571164, 3.815975, 10.407554], [4.086894, 3.926455, 1.486793], [4.086894, 3.926455, 4.46038], [4.086894, 3.926455, 7.433967], [-1.266184, 7.754303, 1.486793], [-1.266184, 7.754303, 4.46038], [-1.266184, 7.754303, 7.433967], [-1.266184, 7.754303, 10.407554], [1.24166, 7.859703, 1.486793], [1.24166, 7.859703, 4.46038], [1.24166, 7.859703, 7.433967], [1.49133, 0.043348, 1.486793], [1.49133, 0.043348, 4.46038], [1.49133, 0.043348, 7.433967], [1.49133, 0.043348, 10.407554], [2.919724, 3.990357, 0.0], [2.919724, 3.990357, 2.973587], [2.919724, 3.990357, 5.947174], [2.919724, 3.990357, 8.920761], [-0.10968, 7.711602, 2.973587], [-0.10968, 7.711602, 5.947174], [-0.10968, 7.711602, 8.920761], [1.368629, 1.90306, 1.486793], [1.368629, 1.90306, 4.46038], [1.368629, 1.90306, 7.433967], [1.4819, 9.856323, 1.486793], [1.4819, 9.856323, 4.46038], [1.4819, 9.856323, 7.433967], [1.4819, 9.856323, 10.407554], [4.317412, 1.122059, 0.0], [4.317412, 1.122059, 2.973587], [4.317412, 1.122059, 5.947174], [4.317412, 1.122059, 8.920761], [-1.453386, 10.705687, 2.973587], [-1.453386, 10.705687, 5.947174], [-1.453386, 10.705687, 8.920761], [-0.030738, 4.787496, 1.486793], [-0.030738, 4.787496, 4.46038], [-0.030738, 4.787496, 7.433967], [2.850003, 6.906006, 1.486793], [2.850003, 6.906006, 4.46038], [2.850003, 6.906006, 7.433967], [2.850003, 6.906006, 10.407554], [0.19355, 1.927363, 11.880084], [0.19355, 1.927363, 14.825143], [0.19355, 1.927363, 17.770202], [2.715837, 2.057651, 11.880084], [2.715837, 2.057651, 14.825143], [2.715837, 2.057651, 17.770202], [2.715837, 2.057651, 0.0], [0.034072, 5.883899, 11.880084], [0.034072, 5.883899, 14.825143], [0.034072, 5.883899, 17.770202], [2.800532, 5.848181, 11.880084], [2.800532, 5.848181, 14.825143], [2.800532, 5.848181, 17.770202], [2.800532, 5.848181, 0.0], [0.118767, 9.674428, 11.880084], [0.118767, 9.674428, 14.825143], [0.118767, 9.674428, 17.770202], [2.641053, 9.804716, 11.880084], [2.641053, 9.804716, 14.825143], [2.641053, 9.804716, 17.770202], [2.641053, 9.804716, 0.0], [1.348834, 11.71422, 10.407554], [1.348834, 11.71422, 13.352613], [1.348834, 11.71422, 16.297672], [1.348834, 11.71422, 19.242731], [1.570465, 3.808388, 13.352613], [1.570465, 3.808388, 16.297672], [1.570465, 3.808388, 19.242731], [4.092751, 3.938677, 10.407554], [4.092751, 3.938677, 13.352613], [4.092751, 3.938677, 16.297672], [4.092751, 3.938677, 19.242731], [-1.258148, 7.793403, 13.352613], [-1.258148, 7.793403, 16.297672], [-1.258148, 7.793403, 19.242731], [1.264139, 7.923691, 10.407554], [1.264139, 7.923691, 13.352613], [1.264139, 7.923691, 16.297672], [1.264139, 7.923691, 19.242731], [1.48577, 0.017859, 13.352613], [1.48577, 0.017859, 16.297672], [1.48577, 0.017859, 19.242731], [2.921299, 3.988523, 11.880084], [2.921299, 3.988523, 14.825143], [2.921299, 3.988523, 17.770202], [-0.086695, 7.743556, 11.880084], [-0.086695, 7.743556, 14.825143], [-0.086695, 7.743556, 17.770202], [-0.086695, 7.743556, 0.0], [1.365003, 1.877516, 10.407554], [1.365003, 1.877516, 13.352613], [1.365003, 1.877516, 16.297672], [1.365003, 1.877516, 19.242731], [1.469601, 9.854563, 13.352613], [1.469601, 9.854563, 16.297672], [1.469601, 9.854563, 19.242731], [4.309933, 1.069809, 11.880084], [4.309933, 1.069809, 14.825143], [4.309933, 1.069809, 17.770202], [-1.475329, 10.66227, 11.880084], [-1.475329, 10.66227, 14.825143], [-1.475329, 10.66227, 17.770202], [-1.475329, 10.66227, 0.0], [-0.023631, 4.79623, 10.407554], [-0.023631, 4.79623, 13.352613], [-0.023631, 4.79623, 16.297672], [-0.023631, 4.79623, 19.242731], [2.858235, 6.935849, 13.352613], [2.858235, 6.935849, 16.297672], [2.858235, 6.935849, 19.242731]]}, "structure_after_relaxing_A": {"symbols": ["O", "O", "O", "O", "O", "O", "O", "O", "O", "O", "O", "O", "O", "O", "O", "O", "O", "O", "O", "O", "O", "O", "O", "O", "O", "O", "O", "O", "O", "O", "O", "O", "O", "O", "O", "O", "O", "O", "O", "O", "O", "O", "Al", "Al", "Al", "Al", "Al", "Al", "Al", "Al", "Al", "Al", "Ga", "Ga", "Ga", "Ga", "Ga", "Ga", "Ga", "Ga", "Ga", "Ga", "Ga", "Ga", "Ga", "Ga", "Ga", "Ga", "Ga", "Ga", "O", "O", "O", "O", "O", "O", "O", "O", "O", "O", "O", "O", "O", "O", "O", "O", "O", "O", "O", "O", "O", "O", "O", "O", "O", "O", "O", "O", "O", "O", "O", "O", "O", "O", "O", "O", "O", "O", "O", "O", "O", "O", "Al", "Al", "Al", "Al", "Al", "Al", "Al", "Al", "Al", "Al", "Al", "Al", "Al", "Al", "Ga", "Ga", "Ga", "Ga", "Ga", "Ga", "Ga", "Ga", "Ga", "Ga", "Ga", "Ga", "Ga", "Ga"], "cell": [[5.738, 0.0, 0.0], [-2.903396, 11.732079, 0.0], [0.0, 0.0, 20.715261]], "positions": [[0.200259, 1.940125, 0.006878], [0.209266, 1.950978, 2.974002], [0.208004, 1.953868, 5.947174], [0.209871, 1.951985, 8.915464], [2.710744, 2.073399, 2.973494], [2.710891, 2.075685, 5.947174], [2.711085, 2.073387, 8.915672], [0.026712, 5.869853, 0.010104], [0.019886, 5.860317, 2.975479], [0.019542, 5.85516, 5.947174], [0.020005, 5.861788, 8.914743], [2.799171, 5.835623, 2.973895], [2.798989, 5.834285, 5.947174], [2.80042, 5.836845, 8.913939], [0.100404, 9.662558, -0.039653], [0.084143, 9.650268, 2.972132], [0.080509, 9.649936, 5.947174], [0.086079, 9.651073, 8.918054], [2.706435, 9.779844, 2.967898], [2.70541, 9.78351, 5.947174], [2.709383, 9.777515, 8.923001], [4.255713, 0.046876, 1.495038], [4.257364, 0.053898, 4.46038], [4.259474, 0.052678, 7.430831], [1.570838, 3.812844, 1.487314], [1.571164, 3.815975, 4.46038], [1.571839, 3.816751, 7.43238], [1.571839, 3.813861, 10.399922], [4.08882, 3.931405, 1.49238], [4.086894, 3.926455, 4.46038], [4.088198, 3.925572, 7.431071], [-1.264849, 7.77335, 1.487084], [-1.266184, 7.754303, 4.46038], [-1.266562, 7.758614, 7.430703], [-1.264279, 7.775483, 10.400252], [1.245754, 7.868141, 1.485762], [1.24166, 7.859703, 4.46038], [1.241858, 7.860654, 7.430291], [1.486076, 0.028108, 1.483626], [1.49133, 0.043348, 4.46038], [1.492564, 0.042725, 7.432172], [1.487637, 0.029116, 10.404381], [2.920375, 3.989267, 0.010288], [2.919688, 3.989305, 2.974443], [2.919724, 3.990357, 5.947174], [2.919427, 3.990507, 8.914481], [-0.107264, 7.718319, 2.976364], [-0.10968, 7.711602, 5.947174], [-0.106085, 7.71865, 8.913551], [1.3674, 1.892197, 1.486887], [1.368629, 1.90306, 4.46038], [1.369805, 1.901636, 7.431384], [1.491388, 9.858329, 1.4709], [1.4819, 9.856323, 4.46038], [1.483289, 9.857339, 7.435663], [1.492217, 9.858683, 10.416876], [4.313458, 1.094645, -0.003296], [4.318107, 1.121403, 2.9745], [4.317412, 1.122059, 5.947174], [4.318825, 1.123403, 8.914579], [-1.451313, 10.701321, 2.976396], [-1.453386, 10.705687, 5.947174], [-1.449784, 10.70035, 8.914612], [-0.027775, 4.791113, 1.490573], [-0.030738, 4.787496, 4.46038], [-0.030346, 4.787815, 7.432195], [2.855755, 6.912325, 1.492506], [2.850003, 6.906006, 4.46038], [2.850598, 6.909855, 7.429197], [2.85694, 6.913709, 10.394288], [0.201216, 1.941188, 11.87847], [0.19355, 1.927363, 14.825143], [0.192301, 1.930108, 17.770655], [2.714176, 2.066723, 11.878185], [2.715837, 2.057651, 14.825143], [2.716282, 2.059617, 17.770196], [2.713369, 2.066133, 0.007102], [0.027167, 5.870663, 11.875687], [0.034072, 5.883899, 14.825143], [0.03378, 5.878752, 17.772337], [2.80132, 5.841689, 11.877723], [2.800532, 5.848181, 14.825143], [2.800857, 5.846678, 17.770607], [2.799967, 5.841158, 0.007745], [0.102133, 9.66351, 11.923545], [0.118767, 9.674428, 14.825143], [0.116106, 9.674909, 17.768392], [2.675557, 9.793823, 11.940864], [2.641053, 9.804716, 14.825143], [2.639842, 9.808702, 17.763203], [2.673112, 9.795151, -0.057772], [1.353856, 11.778958, 10.391587], [1.350173, 11.719882, 13.346845], [1.348834, 11.71422, 16.297672], [1.349245, 11.720488, 19.250096], [1.570925, 3.811414, 13.355716], [1.570465, 3.808388, 16.297672], [1.57009, 3.810817, 19.243694], [4.089594, 3.930984, 10.394709], [4.092346, 3.933316, 13.350913], [4.092751, 3.938677, 16.297672], [4.090548, 3.933795, 19.248433], [-1.258115, 7.778748, 13.355156], [-1.258148, 7.793403, 16.297672], [-1.258815, 7.775037, 19.243237], [1.246338, 7.868019, 10.400846], [1.261897, 7.916198, 13.355583], [1.264139, 7.923691, 16.297672], [1.261506, 7.915679, 19.240511], [1.49138, 0.031358, 13.360299], [1.48577, 0.017859, 16.297672], [1.489578, 0.032358, 19.239738], [2.920978, 3.990287, 11.875684], [2.921299, 3.988523, 14.825143], [2.921282, 3.989677, 17.770963], [-0.09636, 7.728308, 11.879022], [-0.086695, 7.743556, 14.825143], [-0.088672, 7.737164, 17.772542], [-0.098072, 7.728065, 0.006528], [1.368942, 1.893069, 10.400538], [1.367293, 1.886546, 13.35559], [1.365003, 1.877516, 16.297672], [1.365822, 1.887702, 19.243289], [1.464391, 9.852101, 13.369057], [1.469601, 9.854563, 16.297672], [1.462962, 9.851881, 19.225951], [4.314472, 1.096539, 11.888003], [4.309933, 1.069809, 14.825143], [4.309403, 1.070619, 17.771009], [-1.462328, 10.682639, 11.886879], [-1.475329, 10.66227, 14.825143], [-1.477155, 10.66656, 17.773113], [-1.463719, 10.683075, -0.000827], [-0.02737, 4.790445, 10.397606], [-0.025759, 4.794344, 13.354074], [-0.023631, 4.79623, 16.297672], [-0.026837, 4.792794, 19.246634], [2.854985, 6.932627, 13.350039], [2.858235, 6.935849, 16.297672], [2.853542, 6.92939, 19.248373]]}}, "run_times": ["r²SCAN relaxation of a strained layer in the DFT code, 2 runs (20 atoms): 28 to 32 s each on 16 vCPUs (AMD EPYC, Intel Xeon).", "r²SCAN bands and permittivity of a strained layer in the DFT code, 2 runs (20 atoms): 78 to 142 s each on 16 vCPUs (AMD EPYC, Intel Xeon).", "r²SCAN, HSE06, dielectric-dependent hybrid and spin–orbit levels of a strained layer in the DFT code, 2 runs (20 atoms): 47 to 82 s each on 16 vCPUs (AMD EPYC).", "r²SCAN relaxation of the superlattice (140 atoms): 97 s on 16 vCPUs (AMD EPYC)."]}